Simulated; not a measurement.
{"formula": "CaCrF4", "space_group": "I4/mcm", "property": "dielectric response", "method": {"name": "r²SCAN+U (U = 1 eV on Cr) finite displacements for the vibrations and the Born charges, by forces and Berry phases, and HSE06 perturbation theory for the electronic permittivity, at 0 K, in its magnetic order", "program": "dft", "known_error": "In our tests of this method on magnetic insulators in which HSE06 gave a value, most of them with a U, the electronic permittivity was typically 5% from the measured one (12 crystals, whose mean errors reached 10%), and the static one typically 7% (15, many measured at room temperature, whose mean errors reached 21%)."}, "notes": ["Perturbation theory here doesn't take r²SCAN with spin, so the electronic permittivity is HSE06's, on the same structure.", "The indices and the reflectance, at normal incidence, hold well below the gap and above the vibrations, and the polarisability is by Clausius and Mossotti's relation. A single permittivity is a mean over directions, and the single index and the reflectance follow from the mean electronic permittivity. The principal indices are listed lowest first, and the birefringence is their spread.", "Tensors have x along a and y in the plane of a and b, and a Born tensor is that of the atom at its site's listed position, with a row for each direction of the field.", "The listed frequencies are harmonic, at Γ and transverse, with each degenerate set given once. Stability away from Γ wasn't calculated.", "The remaining notes are on the crystal's structure and ground state.", "In our tests on five chlorides and bromides, the gap in r²SCAN with a U was up to 1.5 eV too narrow. We have tested no fluoride, whose gap may be several eV too narrow.", "r²SCAN+U can choose the wrong magnetic order, or give one to a crystal that really has none."], "caution": "The crystal's structure or ground state is in some doubt; see the notes after the results.", "structure": {"cell": {"a": 5.421, "c": 10.592}, "sites": [["Ca", "4a", 0, 0, 0.25], ["Cr", "4d", 0, 0.5, 0], ["F", "16l", 0.185, 0.685, 0.13]], "relaxed_in": "r²SCAN+U (U = 1 eV on Cr)", "starting_structure": "a calculated one from the Alexandria database"}, "values": {"static_permittivity": 6.92, "electronic_permittivity": 2.29, "ionic_permittivity": 4.64, "refractive_index": 1.51, "principal_refractive_indices": [1.509, 1.513, 1.513], "birefringence": 0.004, "reflectance_below_the_gap": 0.042, "electronic_polarisability_Å3_per_formula_unit": 5.57, "static_permittivity_tensor": [[7.35, 0, 0], [0, 7.35, 0], [0, 0, 6.07]], "electronic_permittivity_tensor": [[2.29, 0, 0], [0, 2.29, 0], [0, 0, 2.28]], "born_charges_e": [{"site": "Ca", "mean": 2.43, "tensor": [[2.44, 0, 0], [0, 2.44, 0], [0, 0, 2.41]]}, {"site": "Cr", "mean": 2.15, "tensor": [[2.02, 0.41, 0], [0.41, 2.02, 0], [0, 0, 2.42]]}, {"site": "F", "mean": -1.15, "tensor": [[-1.12, -0.1, -0.22], [-0.1, -1.12, -0.22], [-0.23, -0.23, -1.21]]}], "infrared_active_frequencies_cm-1": [128, 171, 196, 229, 282, 308, 464, 465], "permittivity_that_each_adds": [1.16, 0.41, 0.66, 0.31, 0.54, 0.95, 0.32, 0.28], "other_optical_frequencies_cm-1": [106, 116, 181, 188, 206, 217, 237, 249, 264, 279, 304, 346, 420, 459, 480, 486], "highest_polar_longitudinal_frequency_cm-1": 582}, "ground_state": {"method": "r²SCAN+U", "program": "dft", "energy_above_hull_meV_per_atom": 0, "magnetic_order": "ferromagnetic", "kind_of_order_is_decided_in_this_method": false}, "notes_on_the_results": {"notes": ["Of the 4.64 that the ions add to the mean permittivity, 1.16 comes from the vibration at 128 cm⁻¹ (kinetic energy 76% Cr and 23% F), 0.95 from that at 308 cm⁻¹ (76% F and 20% Ca) and 0.66 from that at 196 cm⁻¹ (54% Ca, 25% F and 21% Cr). The polar vibrations' mean frequency, weighted by what each adds and taken over inverse squares, is 191 cm⁻¹.", "The lowest optical vibration's kinetic energy is 60% F and 40% Cr, and the highest one's 100% F.", "The structure's symmetry forbids piezoelectricity.", "For comparison, the crystal was relaxed again and calculated wholly in PBEsol, with a U of 2.8 eV on Cr. Its volume there is 0.5% smaller. Its gap on the k-mesh is then 3.20 eV. That gives a mean electronic permittivity of 2.53 and a static one of 7.46, with the lowest vibration at 100 cm⁻¹. That relaxation, and any run in PBEsol with phonons or Berry phases, count in this record's times, but not in its values.", "The remaining notes are on the crystal's structure and ground state.", "The lowest calculated mixture of competing phases rests on the fitted energy of Cr, with which that metal's compounds are usually off by 0.1 eV for each of its atoms, and seldom by over 0.3. Alloys and other metal-rich compounds of Cr are left out in r²SCAN+U, and one of them might lower the mixture.", "The magnetic order is undecided, since the lowest states are too close to rank with confidence.", "The gap depends on the order: in r²SCAN+U and on the same k-points, another state, with opposed spins and no net moment, has a gap that is 0.17 eV wider."]}, "run_times": {"this_property": ["r²SCAN+U finite-difference Γ-point phonons with their ground state (12 atoms, 75 k-points, spin-polarised): 36 s on 16 vCPUs (AMD EPYC).", "r²SCAN+U single point with Berry-phase polarisation, 7 runs (12 atoms, 5×5×5 k-mesh, spin-polarised): 13 to 33 s each on 4 vCPUs (AMD EPYC), summing to 2.9 min.", "r²SCAN+U single point with Berry-phase polarisation, 2 runs (12 atoms, 5×5×5 k-mesh, spin-polarised): 14 to 15 s each on 16 vCPUs (AMD EPYC).", "HSE06 single point (12 atoms, 16 k-points, spin-polarised): 24 s on 16 vCPUs (AMD EPYC).", "HSE06 DFPT permittivity and Born charges with their ground state (12 atoms, 16 k-points, further k-points of its own for the field's response, spin-polarised): 79 s on 16 vCPUs (AMD EPYC).", "PBEsol+U single point, 5 runs (12 atoms, spin-polarised): from 6 s (32 k-points, light settings) to 15 s (245 k-points) on 4 vCPUs (AMD EPYC), summing to 47 s.", "PBEsol+U search for the lowest filling of the orbitals, 2 runs (12 atoms, 16 k-points, spin-polarised, light settings): 5 to 15 s each on 4 vCPUs (AMD EPYC).", "PBEsol+U relaxation (12 atoms, 75 k-points, spin-polarised, 5 steps): 14 s on 4 vCPUs (AMD EPYC).", "PBEsol+U single point with band energies, 3 runs (12 atoms, 245 k-points, spin-polarised): from 15 s (bands at 23 k-points) to 29 s (bands at 63 k-points) on 4 vCPUs (AMD EPYC), summing to 61 s.", "PBEsol+U DFPT Γ-point phonons, permittivity and Born charges with their ground state (12 atoms, 75 k-points, further k-points of its own for the field's response, spin-polarised): 30 s on 16 vCPUs (AMD EPYC).", "Together these used 74 vCPU-minutes."]}}